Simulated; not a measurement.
{"formula": "CaAgPO4", "space_group": "Cmcm", "property": "relaxed structure and formation energy", "method": {"name": "r²SCAN", "program": "dft", "known_error": "On oxides and halides in our tests, it missed measured formation enthalpies by 0.07 eV per atom and volumes by 1% on average. Its competing phases and elements may have used any of our builds. Put on one zero, their energies agreed within 0.13 meV per atom in nine of ten, but about one magnetic run in fifty ended in another state."}, "notes": ["The hull is built from a list of measured and predicted phases of these elements, in the same method. Most of those were relaxed by a learned potential and then loosely by DFT, which in a few left the potential's cell as it was.", "In our tests the cohesive energies of 22 transition metals missed by 0.4 eV per atom on average, and a compound carries its elements' errors in proportion.", "A label such as O1 counts that element's sites, in the structure's order.", "The formation energy is relative to fcc Ag, fcc Ca, black P (measured enthalpies usually start from red P or else from white P, which lies higher) and O₂ molecules.", "Our list of phases has no other structure of this formula, so none was compared.", "r²SCAN puts Cu's and Ag's filled d levels too high, so such a compound's gap is typically 0.8 to 1.5 eV too narrow, and can close."], "caution": "Some of these results are doubtful; see the notes after them.", "values": {"formation_energy_eV_per_atom": -2.399, "energy_above_hull_meV_per_atom": 21, "cohesive_energy_eV_per_atom": 5.21, "band_gap_eV": 2.54, "gap_is_direct": false, "least_direct_gap_eV": 3.44, "density_g_per_cm3": 4.49, "volume_Å3_per_atom": 12.85, "magnetic_order": "none", "dimensions_of_bonding": 3, "is_polar": false, "nearest_neighbours_Å": {"P–O": 1.53, "Ca–O": 2.31, "Ag–O": 2.34}, "neighbours": {"Ag": "6 O (2 at 2.34, 2 at 2.53 and 2 at 2.84 Å) [4 more O at 3.13 Å]", "Ca": "6 O (2 at 2.31 and 4 at 2.39 Å) [CaO₆ octahedron, angles 81 to 99°]", "P": "4 O (2 at 1.53 and 2 at 1.56 Å)", "O1": "1 P at 1.53 Å, 1 Ca at 2.31 Å and 1 Ag at 2.34 Å", "O2": "1 P at 1.56 Å, 2 Ca at 2.39 Å and 2 Ag at 2.53 and 2.84 Å"}, "shortest_distances_of_other_pairs_Å": {"Ag–P": 3.12, "Ag–Ca": 3.37, "Ca–Ca": 3.5}, "lowest_mixture_of_other_formulas": [{"formula": "Ca10Ag(PO4)7", "space_group": "R3c", "share_of_atoms": 0.657, "formation_energy_eV_per_atom": -3.038}, {"formula": "Ag3PO4", "space_group": "C2/c", "share_of_atoms": 0.343, "formation_energy_eV_per_atom": -1.234, "structure_is_by_analogy": true}], "energy_above_that_mixture_meV_per_atom": 21}, "structure": {"cell": {"a": 5.625, "b": 9.147, "c": 6.992}, "sites": [["Ag", "4c", 0, 0.3144, 0.25], ["Ca", "4a", 0, 0, 0], ["P", "4c", 0, 0.6554, 0.25], ["O", "8f", 0, 0.2467, 0.5721], ["O", "8g", 0.2236, 0.5541, 0.25]], "relaxed_in": "r²SCAN", "before_relaxation": {"source": "a calculated one, made by putting other elements into a structure from the Materials Project or the Crystallography Open Database and relaxing it with the learned potential PET-OMat", "space_group": "Cmcm", "cell": {"a": 5.701, "b": 9.269, "c": 7.037}, "sites": [["Ag", "4c", 0, 0.3162, 0.25], ["Ca", "4a", 0, 0, 0], ["P", "4c", 0, 0.6558, 0.25], ["O", "8f", 0, 0.2466, 0.5716], ["O", "8g", 0.2229, 0.5549, 0.25]]}}, "notes_on_the_results": {"notes": ["A learned potential took the relaxation's first steps, and DFT finished it. Its relaxation looked for no distortion of lower symmetry, except any that an order of spins or orbitals brings. A separate calculation of its harmonic phonons, in the same method, gave an imaginary mode. That may mean that the crystal would distort at 0 K. These values are for the structure as given.", "Through its 6 O, Ag shares faces with 2 Ca, an edge with 1 P, and corners with 4 Ag (Ag–O–Ag 177°), 4 Ca and 4 P. Through its 6 O, Ca shares faces with 2 Ag, edges with 2 Ca, and corners with 4 Ag and 6 P. Through its 4 O, P shares an edge with 1 Ag, and corners with 4 Ag and 6 Ca.", "The Ag₃PO₄ in the mixture lies 12 meV per atom below a measured form, which is in space group P-43n (COD 1007043).", "No moments survive from a start with parallel spins.", "The band gap is indirect, from a point near k = (0.15, 1, 0.5) to Γ. The least direct gap lies at Γ. Here k is in the reciprocal axes of the conventional cell."]}, "run_times": {"relaxation_and_ground_state": ["The learned potential PET-MAD, first guess at the structure, which DFT may not use (14 atoms): 10 s on 4 vCPUs (AMD EPYC).", "r²SCAN single point, 2 runs (14 atoms): 15 s (60 k-points, spin-polarised) and 26 s (240 k-points) on 4 vCPUs (Intel Xeon).", "r²SCAN relaxation (14 atoms, 60 k-points, 6 steps): 13 s on 4 vCPUs (Intel Xeon 6975P-C).", "r²SCAN single point with band energies, 4 runs (14 atoms, 60 k-points): from 7 s (bands at 16 k-points) to 16 s (bands at 80 k-points) on 4 vCPUs, summing to 38 s.", "Together these used 6.8 vCPU-minutes."]}}